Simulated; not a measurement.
{"series": "Fe adatoms at steps of Rh", "what_changes": "the step", "about": "These values are gathered from the members' own records, and the series may have further members that aren't given here. A pair of members is compared in the methods that have both. The methods disagree on it if two put it in opposite orders, each by more than any stated margin, and it's otherwise too close to tell if one is within that margin. Signs are counted likewise. A percentage is null where the mean size is within the margin. Agreement between methods doesn't show that they're right.", "quantities": [{"quantity": "barrier for hopping along the step's foot, in eV", "methods_and_checks": ["Plane-wave PAW in the DFT code. Sites and paths were searched on a learned potential that was corrected to each member's first method, and were converged in every semilocal one, while any hybrid's values are single points. The steps lie only four to six rows apart, and wider terraces weren't tried. That, the slab's thinness and its k-mesh can each move a small value by a large part of itself. A barrier for hopping is the highest saddle on the lowest route that was found from the adatom's lowest site to a copy of it, less that site's energy. Against 5 measured barriers along steps, r²SCAN+rVV10's median error is 35% (0.27 eV), and against 10 measured Ehrlich–Schwoebel barriers it is 0.15 eV (120% of their mean size), with 0.68 eV the worst. PBEsol's are 39% and 136%, and RPBE's 30% and 98%. Always guessing the median measured value would err by 18% and 0.05 eV (44%), so both miss our marks. It was noticed afterwards that one measured descent probably counts from a trap at the step's brink. Counted so, r²SCAN+rVV10's median error falls to 0.10 eV (85%), which still misses. Real steps have kinks, at which descent can be easier."], "members": [{"member": "a B step (with a triangular microfacet) of Rh(111)", "note": "Its own record lists a doubt.", "PBEsol": 0.463, "r²SCAN+rVV10": 0.452, "RPBE": 0.407}, {"member": "a close-packed step of Rh(100)", "note": "Its own record lists a doubt.", "PBEsol": 0.73, "r²SCAN+rVV10": 0.666, "RPBE": 0.622}, {"member": "an A step (with a square microfacet) of Rh(111)", "note": "Its own record lists a doubt.", "PBEsol": 0.639, "r²SCAN+rVV10": 0.525, "RPBE": 0.545}], "agreement": {"margin": 0.02, "all methods": {"on_each_member's_sign": {"agree": 3, "disagree": 0}, "on_each_pair's_order": {"agree": 3, "disagree": 0}}, "r²SCAN+rVV10 against PBEsol": {"on_each_member's_sign": {"agree": 3, "disagree": 0}, "on_each_pair's_order": {"agree": 3, "disagree": 0}, "mean_difference": -0.063, "mean_absolute_difference_as_percent_of_the_mean_size": 10.3, "mean_absolute_difference_in_changes_between_members_as_percent_of_their_mean_size": 38.6}, "RPBE against PBEsol": {"on_each_member's_sign": {"agree": 3, "disagree": 0}, "on_each_pair's_order": {"agree": 3, "disagree": 0}, "mean_difference": -0.086, "mean_absolute_difference_as_percent_of_the_mean_size": 14.1, "mean_absolute_difference_in_changes_between_members_as_percent_of_their_mean_size": 19.5}}}, {"quantity": "Ehrlich–Schwoebel barrier, by a hop, in eV", "methods_and_checks": ["Plane-wave PAW in the DFT code. Sites and paths were searched on a learned potential that was corrected to each member's first method, and were converged in every semilocal one, while any hybrid's values are single points. The steps lie only four to six rows apart, and wider terraces weren't tried. That, the slab's thinness and its k-mesh can each move a small value by a large part of itself. An Ehrlich–Schwoebel barrier is the descent's saddle less that of the terrace's hop. Against 5 measured barriers along steps, r²SCAN+rVV10's median error is 35% (0.27 eV), and against 10 measured Ehrlich–Schwoebel barriers it is 0.15 eV (120% of their mean size), with 0.68 eV the worst. PBEsol's are 39% and 136%, and RPBE's 30% and 98%. Always guessing the median measured value would err by 18% and 0.05 eV (44%), so both miss our marks. It was noticed afterwards that one measured descent probably counts from a trap at the step's brink. Counted so, r²SCAN+rVV10's median error falls to 0.10 eV (85%), which still misses. Real steps have kinks, at which descent can be easier."], "members": [{"member": "a B step (with a triangular microfacet) of Rh(111)", "note": "Its own record lists a doubt.", "PBEsol": 0.563, "r²SCAN+rVV10": 0.614, "RPBE": 0.484}, {"member": "a close-packed step of Rh(100)", "note": "Its own record lists a doubt.", "PBEsol": 0.5, "r²SCAN+rVV10": 0.534, "RPBE": 0.407}, {"member": "an A step (with a square microfacet) of Rh(111)", "note": "Its own record lists a doubt.", "PBEsol": 0.55, "r²SCAN+rVV10": 0.567, "RPBE": 0.465}], "agreement": {"margin": 0.02, "all methods": {"on_each_member's_sign": {"agree": 3, "disagree": 0}, "on_each_pair's_order": {"agree": 2, "disagree": 0, "too_close_to_tell": 1}}, "r²SCAN+rVV10 against PBEsol": {"on_each_member's_sign": {"agree": 3, "disagree": 0}, "on_each_pair's_order": {"agree": 2, "disagree": 0, "too_close_to_tell": 1}, "mean_difference": 0.034, "mean_absolute_difference_as_percent_of_the_mean_size": 6.3, "mean_absolute_difference_in_changes_between_members_as_percent_of_their_mean_size": 54.0}, "RPBE against PBEsol": {"on_each_member's_sign": {"agree": 3, "disagree": 0}, "on_each_pair's_order": {"agree": 2, "disagree": 0, "too_close_to_tell": 1}, "mean_difference": -0.0857, "mean_absolute_difference_as_percent_of_the_mean_size": 15.9, "mean_absolute_difference_in_changes_between_members_as_percent_of_their_mean_size": 22.2}}}, {"quantity": "Ehrlich–Schwoebel barrier, by exchange, in eV", "methods_and_checks": ["Plane-wave PAW in the DFT code. Sites and paths were searched on a learned potential that was corrected to each member's first method, and were converged in every semilocal one, while any hybrid's values are single points. The steps lie only four to six rows apart, and wider terraces weren't tried. That, the slab's thinness and its k-mesh can each move a small value by a large part of itself. An Ehrlich–Schwoebel barrier is the descent's saddle less that of the terrace's hop. Against 5 measured barriers along steps, r²SCAN+rVV10's median error is 35% (0.27 eV), and against 10 measured Ehrlich–Schwoebel barriers it is 0.15 eV (120% of their mean size), with 0.68 eV the worst. PBEsol's are 39% and 136%, and RPBE's 30% and 98%. Always guessing the median measured value would err by 18% and 0.05 eV (44%), so both miss our marks. It was noticed afterwards that one measured descent probably counts from a trap at the step's brink. Counted so, r²SCAN+rVV10's median error falls to 0.10 eV (85%), which still misses. Real steps have kinks, at which descent can be easier."], "members": [{"member": "a B step (with a triangular microfacet) of Rh(111)", "note": "Its own record lists a doubt.", "PBEsol": 0.267, "r²SCAN+rVV10": 0.239, "RPBE": 0.24}, {"member": "a close-packed step of Rh(100)", "note": "Its own record lists a doubt.", "PBEsol": 0.266, "r²SCAN+rVV10": 0.26, "RPBE": 0.224}, {"member": "an A step (with a square microfacet) of Rh(111)", "note": "Its own record lists a doubt.", "PBEsol": 0.439, "r²SCAN+rVV10": 0.449, "RPBE": 0.383}], "agreement": {"margin": 0.02, "all methods": {"on_each_member's_sign": {"agree": 3, "disagree": 0}, "on_each_pair's_order": {"agree": 2, "disagree": 0, "too_close_to_tell": 1}}, "r²SCAN+rVV10 against PBEsol": {"on_each_member's_sign": {"agree": 3, "disagree": 0}, "on_each_pair's_order": {"agree": 2, "disagree": 0, "too_close_to_tell": 1}, "mean_difference": -0.008, "mean_absolute_difference_as_percent_of_the_mean_size": 4.5, "mean_absolute_difference_in_changes_between_members_as_percent_of_their_mean_size": 22.0}, "RPBE against PBEsol": {"on_each_member's_sign": {"agree": 3, "disagree": 0}, "on_each_pair's_order": {"agree": 2, "disagree": 0, "too_close_to_tell": 1}, "mean_difference": -0.0417, "mean_absolute_difference_as_percent_of_the_mean_size": 12.9, "mean_absolute_difference_in_changes_between_members_as_percent_of_their_mean_size": 16.8}}}, {"quantity": "energy at the step's foot, from the terrace, in eV", "methods_and_checks": ["Plane-wave PAW in the DFT code. Sites and paths were searched on a learned potential that was corrected to each member's first method, and were converged in every semilocal one, while any hybrid's values are single points. The steps lie only four to six rows apart, and wider terraces weren't tried. That, the slab's thinness and its k-mesh can each move a small value by a large part of itself. It is negative where the step's foot binds the adatom more strongly than the terrace does. It wasn't checked against measurements."], "members": [{"member": "a B step (with a triangular microfacet) of Rh(111)", "note": "Its own record lists a doubt.", "PBEsol": -0.802, "r²SCAN+rVV10": -0.79, "RPBE": -0.651}, {"member": "a close-packed step of Rh(100)", "note": "Its own record lists a doubt.", "PBEsol": -0.372, "r²SCAN+rVV10": -0.322, "RPBE": -0.286}, {"member": "an A step (with a square microfacet) of Rh(111)", "note": "Its own record lists a doubt.", "PBEsol": -1.02, "r²SCAN+rVV10": -0.988, "RPBE": -0.85}], "agreement": {"margin": 0.02, "all methods": {"on_each_member's_sign": {"agree": 3, "disagree": 0}, "on_each_pair's_order": {"agree": 3, "disagree": 0}}, "r²SCAN+rVV10 against PBEsol": {"on_each_member's_sign": {"agree": 3, "disagree": 0}, "on_each_pair's_order": {"agree": 3, "disagree": 0}, "mean_difference": 0.0313, "mean_absolute_difference_as_percent_of_the_mean_size": 4.3, "mean_absolute_difference_in_changes_between_members_as_percent_of_their_mean_size": 5.9}, "RPBE against PBEsol": {"on_each_member's_sign": {"agree": 3, "disagree": 0}, "on_each_pair's_order": {"agree": 3, "disagree": 0}, "mean_difference": 0.136, "mean_absolute_difference_as_percent_of_the_mean_size": 18.6, "mean_absolute_difference_in_changes_between_members_as_percent_of_their_mean_size": 13.0}}}, {"quantity": "adsorption energy at the step's foot, in eV", "methods_and_checks": ["Plane-wave PAW in the DFT code. Sites and paths were searched on a learned potential that was corrected to each member's first method, and were converged in every semilocal one, while any hybrid's values are single points. The steps lie only four to six rows apart, and wider terraces weren't tried. That, the slab's thinness and its k-mesh can each move a small value by a large part of itself. An adsorption energy is from the clean slab and the free atom, and is negative where the atom binds. Against 26 measured adsorption energies of metal atoms, nearly all on metals, r²SCAN+rVV10's median error is 26% (0.53 eV; always guessing the measured median gives 15%), and it binds too strongly in 21. That misses our mark of 10%."], "members": [{"member": "a B step (with a triangular microfacet) of Rh(111)", "note": "Its own record lists a doubt.", "PBEsol": -5.484, "r²SCAN+rVV10": -5.075, "RPBE": -4.218}, {"member": "a close-packed step of Rh(100)", "note": "Its own record lists a doubt.", "PBEsol": -5.752, "r²SCAN+rVV10": -5.311, "RPBE": -4.465}, {"member": "an A step (with a square microfacet) of Rh(111)", "note": "Its own record lists a doubt.", "PBEsol": -5.73, "r²SCAN+rVV10": -5.277, "RPBE": -4.439}], "agreement": {"margin": 0.02, "all methods": {"on_each_member's_sign": {"agree": 3, "disagree": 0}, "on_each_pair's_order": {"agree": 3, "disagree": 0}}, "r²SCAN+rVV10 against PBEsol": {"on_each_member's_sign": {"agree": 3, "disagree": 0}, "on_each_pair's_order": {"agree": 3, "disagree": 0}, "mean_difference": 0.434, "mean_absolute_difference_as_percent_of_the_mean_size": 7.7, "mean_absolute_difference_in_changes_between_members_as_percent_of_their_mean_size": 16.4}, "RPBE against PBEsol": {"on_each_member's_sign": {"agree": 3, "disagree": 0}, "on_each_pair's_order": {"agree": 3, "disagree": 0}, "mean_difference": 1.28, "mean_absolute_difference_as_percent_of_the_mean_size": 22.7, "mean_absolute_difference_in_changes_between_members_as_percent_of_their_mean_size": 9.3}}}]}